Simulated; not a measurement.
{"formula": "Mg6SiO8", "space_group": "Fm-3m", "property": "effective masses", "method": {"name": "r²SCAN without spin–orbit coupling or phonons, as the bare bands' conductivity masses, averaged over each edge's carriers at 300 K", "program": "The DFT code and BoltzTraP2 26.3.1"}, "notes": ["The distance to the next band is the least at one k-point, among the states within 0.1 eV of the edge.", "Coordinates of k are in the reciprocal axes of the conventional cell.", "The remaining notes are on the crystal's structure and ground state.", "The gap in r²SCAN is typically 20 to 30% too narrow, by our tests."], "caution": "Some of these results are doubtful; see the notes after them.", "values": {"electron_mass_mₑ": 0.4, "electron_density_of_states_mass_mₑ": 0.4, "effective_density_of_conduction_states_at_300_K_per_cm3": 6.2e+18, "conduction_bottom_at": "Γ", "distance_to_the_next_conduction_band_eV": 3.33, "hole_mass_mₑ": 3.6, "hole_density_of_states_mass_mₑ": 14, "effective_density_of_valence_states_at_300_K_per_cm3": 1.3e+21, "valence_top_at": "near k = (0.24, 0.24, 0.05)", "distance_to_the_next_valence_band_eV": 0.0}, "structure": {"cell": {"a": 8.307}, "sites": [["Mg", "24d", 0, 0.25, 0.25], ["Si", "4a", 0, 0, 0], ["O", "8c", 0.25, 0.25, 0.25], ["O", "24e", 0.2188, 0, 0]], "relaxed_in": "r²SCAN", "starting_structure": "a calculated one from the Alexandria database"}, "ground_state": {"method": "r²SCAN", "program": "dft", "energy_above_hull_meV_per_atom": 45, "magnetic_order": "none"}, "notes_on_the_results": {"on_the_method": {"known_error": "We have no test on bands as narrow as its holes', whose masses depend strongly on the functional, and whose real carriers often hop as small polarons, while in our tests the electrons' masses of 12 semiconductors were 8% off HSE06's."}}, "run_times": {"this_property": ["r²SCAN single point with band energies, 4 runs (15 atoms, 4×4×4 k-mesh): from 2 s (bands at 1 k-point) to 16 s (bands at 107 k-points) on 4 vCPUs (AMD EPYC), summing to 31 s.", "r²SCAN single point with band energies, 3 runs (15 atoms, 4×4×4 k-mesh): from 3 s (bands at 177 k-points) to 11 s (bands at 320 k-points) on 16 vCPUs, summing to 20 s.", "BoltzTraP2, band interpolation and Boltzmann transport (15 atoms, 7 bands, 290 irreducible k-points): 16 s on 4 vCPUs (AMD EPYC).", "Together these used 8.5 vCPU-minutes."]}}